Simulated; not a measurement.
{"formula": "MnRhCu14", "space_group": "Amm2", "property": "Bader charges", "method": {"name": "r²SCAN, with Bader's analysis of the density", "program": "our DFT code", "known_error": "In our tests on over 100 crystals, our DFT code's and VASP's mean charges of an element differed by 0.01 e in the median, and by about 0.3 e at most, in perchlorates, where our DFT code's match a calculation with all the electrons."}, "notes": ["Sites are numbered by element in the order of the structure's list, and are given only where an element's atoms differ by 0.05 e or more.", "A Bader charge is not an oxidation state: in a salt it's usually smaller, and in an alloy it also counts how the atoms share the space.", "Our own script averages the atoms' charges, and gives any maximum of the density on a bond between two like atoms of a non-metal or metalloid to those atoms.", "Electrons between the atoms, as in an electride, count as an atom's unless the density has a maximum there.", "The remaining notes are on the crystal's structure and ground state.", "r²SCAN can give a metal moments that are too large, or that the real one lacks, and can choose the wrong order."], "structure": {"cell": {"a": 8.377, "b": 5.088, "c": 8.888}, "sites": [["Mn", "2a", 0, 0, 0], ["Rh", "2a", 0, 0, 0.4987], ["Cu", "2b", 0.5, 0, 0.1663], ["Cu", "2b", 0.5, 0, 0.6668], ["Cu", "4c", 0.2522, 0, 0.33], ["Cu", "4c", 0.2524, 0, 0.8302], ["Cu", "4d", 0, 0.2493, 0.7481], ["Cu", "4e", 0.5, 0.2496, 0.9148], ["Cu", "8f", 0.2567, 0.2502, 0.0819]], "relaxed_in": "r²SCAN", "starting_structure": "a calculated one from the Alexandria database"}, "values": {"mean_charges_e": {"Mn": 0.73, "Rh": -0.59, "Cu": -0.01}, "charges_of_unlike_sites_e": {"Cu1": -0.01, "Cu2": -0.02, "Cu3": 0.04, "Cu4": -0.02, "Cu5": -0.05, "Cu6": 0.01, "Cu7": -0.02}, "mean_basin_volumes_Å3": {"Mn": 10.6, "Rh": 15.9, "Cu": 11.6}}, "ground_state": {"method": "r²SCAN", "program": "our DFT code", "energy_above_hull_meV_per_atom": 40, "magnetic_order": "antiferromagnetic"}, "run_times": {"this_property": ["Our DFT code, r²SCAN single point with Bader charges (32 atoms, 384 k-points, spin-polarised): 8.4 min on 16 vCPUs (Intel Xeon)."]}}